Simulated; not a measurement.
{"formula": "Zn4V2O9", "space_group": "P2_1", "property": "electronic permittivity and Born charges", "method": {"name": "HSE06 perturbation theory, with the ions held, on the structure from r²SCAN", "program": "dft", "known_error": "In our tests of HSE06 on 19 crystals without moments, the electronic permittivity was typically 2% from the measured one, and at worst 35% too low."}, "notes": ["The indices and the reflectance, at normal incidence, hold well below the gap and above the vibrations, and the polarisability is by Clausius and Mossotti's relation. A single permittivity is a mean over directions, and the single index and the reflectance follow from the mean electronic permittivity. The principal indices are listed lowest first, and the birefringence is their spread.", "Tensors have x along a and y in the plane of a and b, and a Born tensor is that of the atom at its site's listed position, with a row for each direction of the field. An element's sites are numbered in the structure's order.", "The structure's stability wasn't tested in HSE06.", "The remaining notes are on the crystal's structure and ground state.", "In our tests on thirteen oxides of pentavalent V, the gap in r²SCAN was from 13% narrower than the measured one to 30% wider, and more often wider."], "structure": {"cell": {"a": 9.668, "b": 8.135, "c": 10.326, "beta": 117.27}, "sites": [["Zn", "2a", 0.0635, 0, 0.2366], ["Zn", "2a", 0.0664, 0.3882, 0.2273], ["Zn", "2a", 0.1936, 0.7517, 0.0823], ["Zn", "2a", 0.2518, 0.0068, 0.7402], ["Zn", "2a", 0.2607, 0.3816, 0.7376], ["Zn", "2a", 0.285, 0.7031, 0.3885], ["Zn", "2a", 0.3976, 0.4536, 0.2069], ["Zn", "2a", 0.4403, 0.0301, 0.2824], ["V", "2a", 0.0425, 0.7037, 0.5565], ["V", "2a", 0.144, 0.1748, 0.0035], ["V", "2a", 0.3598, 0.1894, 0.5202], ["V", "2a", 0.4678, 0.6776, 0.9696], ["O", "2a", 0.0115, 0.1824, 0.0794], ["O", "2a", 0.0581, 0.878, 0.6616], ["O", "2a", 0.0796, 0.5307, 0.6683], ["O", "2a", 0.0716, 0.3144, 0.8707], ["O", "2a", 0.131, 0.1964, 0.6013], ["O", "2a", 0.1377, 0.9768, 0.9455], ["O", "2a", 0.1848, 0.718, 0.5096], ["O", "2a", 0.1863, 0.1892, 0.3658], ["O", "2a", 0.2214, 0.5411, 0.2342], ["O", "2a", 0.2591, 0.8911, 0.2555], ["O", "2a", 0.3205, 0.2277, 0.1486], ["O", "2a", 0.3456, 0.195, 0.8852], ["O", "2a", 0.3461, 0.6294, 0.0454], ["O", "2a", 0.3825, 0.3713, 0.6076], ["O", "2a", 0.3972, 0.0253, 0.6404], ["O", "2a", 0.4154, 0.8555, 0.878], ["O", "2a", 0.4482, 0.5263, 0.8454], ["O", "2a", 0.4987, 0.1765, 0.4597]], "relaxed_in": "r²SCAN", "starting_structure": "a measured one from the Crystallography Open Database"}, "values": {"electronic_permittivity": 3.9, "refractive_index": 1.98, "principal_refractive_indices": [1.957, 1.97, 1.998], "birefringence": 0.04, "reflectance_below_the_gap": 0.107, "electronic_polarisability_Å3_per_formula_unit": 21.2, "electronic_permittivity_tensor": [[3.85, 0, 0.05], [0, 3.88, 0], [0.05, 0, 3.98]], "born_charges_e": [{"site": "Zn1", "mean": 2.5, "tensor": [[2.37, 0.35, -0.17], [-0.1, 2.54, 0.41], [-0.09, 0.7, 2.58]]}, {"site": "Zn2", "mean": 2.4, "tensor": [[2.27, -0.22, -0.11], [0.16, 2.31, -0.66], [-0.08, -0.42, 2.61]]}, {"site": "Zn3", "mean": 2.36, "tensor": [[2.5, -0.26, 0.22], [0.11, 2.48, -0.34], [-0.06, 0.04, 2.08]]}, {"site": "Zn4", "mean": 2.64, "tensor": [[2.29, 0.15, 0.37], [0.35, 2.64, -0.27], [0.31, -0.12, 2.98]]}, {"site": "Zn5", "mean": 2.62, "tensor": [[2.28, -0.07, 0.37], [-0.21, 2.68, 0.24], [0.4, 0.03, 2.91]]}, {"site": "Zn6", "mean": 2.29, "tensor": [[2.62, -0.15, -0.1], [0.08, 2.01, -0.04], [-0.16, -0.03, 2.22]]}, {"site": "Zn7", "mean": 2.42, "tensor": [[2.41, 0.55, -0.23], [0, 2.49, 0.36], [0.07, 0.37, 2.34]]}, {"site": "Zn8", "mean": 2.5, "tensor": [[2.44, -0.42, -0.22], [-0.05, 2.36, -0.45], [-0.08, -0.32, 2.7]]}, {"site": "V1", "mean": 4.21, "tensor": [[4.45, 0.05, 0.2], [0.02, 4.02, 0.01], [0.12, -0.02, 4.16]]}, {"site": "V2", "mean": 4.03, "tensor": [[4.17, 0.12, 0.15], [-0.28, 4.12, 0.06], [-0.06, 0.07, 3.8]]}, {"site": "V3", "mean": 4.14, "tensor": [[4.2, -0.18, -0.05], [-0.43, 3.82, 0.08], [0.16, -0.1, 4.39]]}, {"site": "V4", "mean": 4.33, "tensor": [[4.23, 0.23, -0.3], [-0.09, 4.43, -0.04], [-0.07, 0.04, 4.33]]}, {"site": "O1", "mean": -2.08, "tensor": [[-2.71, 0.18, 0.39], [0.38, -1.51, 0.02], [0.7, 0.04, -2.01]]}, {"site": "O2", "mean": -2.01, "tensor": [[-1.53, 0.12, 0.36], [0.26, -2.57, -1.28], [0.27, -1.27, -1.93]]}, {"site": "O3", "mean": -2.04, "tensor": [[-1.47, 0.06, 0.17], [-0.08, -2.66, 1.29], [0.14, 1.39, -2.0]]}, {"site": "O4", "mean": -1.92, "tensor": [[-1.3, 0.28, -0.16], [0.26, -2.26, 1.55], [-0.19, 1.58, -2.2]]}, {"site": "O5", "mean": -2.1, "tensor": [[-2.14, 0.06, -1.47], [0.05, -1.26, 0.14], [-1.3, 0.07, -2.91]]}, {"site": "O6", "mean": -2.06, "tensor": [[-1.19, -0.07, 0.02], [0.07, -3.52, -0.9], [-0.03, -0.7, -1.47]]}, {"site": "O7", "mean": -1.91, "tensor": [[-3.69, -0.11, 1.11], [-0.16, -0.86, 0.05], [1.03, 0.05, -1.17]]}, {"site": "O8", "mean": -2.04, "tensor": [[-2.02, 0.02, -1.02], [0.02, -1.06, -0.01], [-1.3, -0.03, -3.05]]}, {"site": "O9", "mean": -1.97, "tensor": [[-2.06, -0.12, 0.1], [-0.24, -2.14, -0.01], [0.16, -0.04, -1.71]]}, {"site": "O10", "mean": -1.94, "tensor": [[-1.84, -0.05, 0], [-0.15, -2.14, 0.18], [-0.09, -0.08, -1.83]]}, {"site": "O11", "mean": -1.96, "tensor": [[-2.08, -0.41, -0.94], [-0.31, -1.45, -0.44], [-0.91, -0.44, -2.34]]}, {"site": "O12", "mean": -2.14, "tensor": [[-2.13, 0.09, -1.15], [0.04, -1.33, 0.1], [-1.18, 0.16, -2.96]]}, {"site": "O13", "mean": -2.09, "tensor": [[-3.39, -0.34, 1.24], [-0.24, -1.29, 0.39], [1.25, 0.38, -1.58]]}, {"site": "O14", "mean": -2.03, "tensor": [[-1.4, -0.03, 0.23], [0.15, -2.89, -1.46], [0.17, -1.4, -1.78]]}, {"site": "O15", "mean": -2.05, "tensor": [[-1.48, -0.03, 0.11], [-0.23, -2.2, 1.45], [0.07, 1.51, -2.47]]}, {"site": "O16", "mean": -1.99, "tensor": [[-1.1, 0.07, -0.05], [0.09, -3.19, 1.45], [-0.17, 1.34, -1.68]]}, {"site": "O17", "mean": -2.11, "tensor": [[-1.5, 0.24, 0.55], [0.34, -2.47, -1.62], [0.38, -1.45, -2.34]]}, {"site": "O18", "mean": -1.99, "tensor": [[-3.22, 0.18, 0.37], [0.4, -1.08, -0.38], [0.55, -0.28, -1.67]]}]}, "ground_state": {"method": "r²SCAN", "program": "dft", "energy_above_hull_meV_per_atom": 8, "magnetic_order": "none"}, "run_times": {"this_property": ["HSE06 single point (60 atoms, 9 k-points): 2.0 min on 16 vCPUs (AMD EPYC).", "HSE06 DFPT permittivity and Born charges with their ground state (60 atoms, 9 k-points): 37 min on 32 vCPUs (AMD EPYC).", "Together these used 20 vCPU-hours."]}}